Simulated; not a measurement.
{"formula": "Sr2ScInS5", "space_group": "Cmc2_1", "property": "relaxed structure and formation energy", "method": {"name": "r²SCAN", "program": "dft", "known_error": "On compounds other than oxides and halides in our tests, it missed measured formation enthalpies by 0.06 eV per atom and volumes by 1.6% on average. Its competing phases and elements may have used any of our builds. Put on one zero, their energies agreed within 0.13 meV per atom in nine of ten, but about one magnetic run in fifty ended in another state."}, "notes": ["A learned potential took the relaxation's first steps, and DFT finished it. No distortion of lower symmetry was looked for, except any that an order of spins or orbitals brings, so the crystal may be unstable against one.", "The hull is built from a list of measured and predicted phases of these elements, in the same method. Most of those were relaxed by a learned potential and then loosely by DFT, which in a few left the potential's cell as it was.", "In our tests the cohesive energies of 22 transition metals missed by 0.4 eV per atom on average, and a compound carries its elements' errors in proportion.", "A label such as Sr1 counts that element's sites, in the structure's order.", "Our list of phases has no other structure of this formula, so none was compared.", "The gap in r²SCAN is typically 20 to 30% too narrow, by our tests."], "values": {"formation_energy_eV_per_atom": -1.927, "energy_above_hull_meV_per_atom": 22, "cohesive_energy_eV_per_atom": 4.68, "band_gap_eV": 2.19, "gap_is_direct": false, "least_direct_gap_eV": 2.32, "density_g_per_cm3": 3.85, "volume_Å3_per_atom": 23.71, "magnetic_order": "none", "dimensions_of_bonding": 3, "is_polar": true, "nearest_neighbours_Å": {"In–S": 2.39, "Sc–S": 2.48, "Sr–S": 2.97}, "neighbours": {"Sr1": "8 S at 2.97 to 3.47 Å", "Sr2": "8 S at 3.04 to 3.42 Å", "Sc": "6 S at 2.48 to 2.80 Å [ScS₆ octahedron, uneven bonds, angles 83 to 99°]", "In": "5 S (4 at 2.39 to 2.58 and 1 at 3.32 Å) [1 more S at 3.90 Å]", "S1": "2 In at 2.45 Å (108° apart), 1 Sc at 2.80 Å and 2 Sr at 3.26 and 3.42 Å", "S2": "2 Sc at 2.60 Å (99° apart) and 3 Sr (1 at 2.97 and 2 at 3.07 Å)", "S3": "1 In at 2.58 Å, 2 Sc at 2.70 Å and 3 Sr (1 at 3.09 and 2 at 3.47 Å)", "S4": "1 Sc at 2.48 Å, 4 Sr (2 at 3.03 and 2 at 3.10 Å) and 1 In at 3.32 Å", "S5": "1 In at 2.39 Å and 4 Sr (2 at 3.04 and 2 at 3.06 Å)"}, "shortest_distances_of_other_pairs_Å": {"Sc–In": 3.63, "Sr–Sc": 3.86, "Sr–Sr": 3.96, "Sc–Sc": 3.96, "In–In": 3.96}, "lowest_mixture_of_other_formulas": [{"formula": "SrIn2S4", "space_group": "Fddd", "share_of_atoms": 0.389, "formation_energy_eV_per_atom": -1.293, "structure_is_from": "the Materials Project"}, {"formula": "SrSc2S4", "space_group": "Pnma", "share_of_atoms": 0.389, "formation_energy_eV_per_atom": -2.312, "structure_is_from": "the Materials Project"}, {"formula": "SrS", "space_group": "Fm-3m", "share_of_atoms": 0.222, "formation_energy_eV_per_atom": -2.464, "structure_is_from": "the Materials Project"}], "energy_above_that_mixture_meV_per_atom": 22}, "structure": {"cell": {"a": 3.955, "b": 17.206, "c": 12.544}, "sites": [["Sr", "4a", 0, 0.1127, 0], ["Sr", "4a", 0, 0.1371, 0.3694], ["Sc", "4a", 0, 0.2164, 0.6573], ["In", "4a", 0, 0.4514, 0.2336], ["S", "4a", 0, 0.0561, 0.6186], ["S", "4a", 0, 0.2847, 0.0225], ["S", "4a", 0, 0.3094, 0.299], ["S", "4a", 0, 0.3599, 0.679], ["S", "4a", 0, 0.4941, 0.9088]], "relaxed_in": "r²SCAN", "before_relaxation": {"source": "a calculated one from the Alexandria database", "space_group": "Cmc2_1", "cell": {"a": 3.972, "b": 17.306, "c": 12.586}, "sites": [["Sr", "4a", 0, 0.1128, 0], ["Sr", "4a", 0, 0.1368, 0.3676], ["Sc", "4a", 0, 0.2168, 0.6554], ["In", "4a", 0, 0.4504, 0.2321], ["S", "4a", 0, 0.0566, 0.6157], ["S", "4a", 0, 0.2844, 0.0205], ["S", "4a", 0, 0.3082, 0.2966], ["S", "4a", 0, 0.3598, 0.6776], ["S", "4a", 0, 0.4945, 0.9077]]}}, "notes_on_the_results": {"notes": ["Through its 8 S, Sr1 shares faces with 3 Sr, edges with 3 Sr, 3 Sc and 4 In, and corners with 4 Sr and 3 Sc. Through its 8 S, Sr2 shares faces with 3 Sr and 1 Sc, edges with 3 Sr, 2 Sc and 2 In, and corners with 4 Sr, 2 Sc and 3 In. Through its 6 S, Sc shares a face with 1 Sr, edges with 5 Sr, 2 Sc and 2 In, and corners with 5 Sr and 1 In. Through its 5 S, In shares edges with 6 Sr and 2 Sc, and corners with 3 Sr, 1 Sc and 2 In (In–S–In 108°).", "The formation energy is relative to fcc Sr (ferromagnetic in r²SCAN, unlike the real metal; the moments lower that metal by about 8 meV per Sr atom), hcp Sc (ferromagnetic in r²SCAN, unlike the real metal; the moments lower that metal by about 40 meV per Sc atom), tetragonal In and orthorhombic S₈.", "No moments survive from a start with parallel spins.", "The band gap is indirect, from Γ to the zone-boundary point k = (0, 1, 0). The least direct gap lies at a point near k = (0, 0.5, 0). Here k is in the reciprocal axes of the conventional cell."]}, "run_times": {"relaxation_and_ground_state": ["The learned potential PET-MAD, first guess at the structure, which DFT may not use (18 atoms): 17 s on 4 vCPUs (AMD EPYC).", "r²SCAN single point, 2 runs (18 atoms): 25 s (24 k-points, spin-polarised) and 30 s (120 k-points) on 4 vCPUs (AMD EPYC).", "r²SCAN relaxation (18 atoms, 24 k-points, 8 steps): 37 s on 4 vCPUs (AMD EPYC).", "r²SCAN single point with band energies (18 atoms, 24 k-points, bands at 48 k-points): 11 s on 16 vCPUs (AMD EPYC).", "r²SCAN single point with band energies (18 atoms, 24 k-points, bands at 16 k-points): 22 s on 4 vCPUs (AMD EPYC).", "Together these used 12 vCPU-minutes."]}}